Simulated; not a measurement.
{"formula": "Bi2ClF5", "space_group": "Immm", "property": "electric field gradients and quadrupole couplings", "method": {"name": "r²SCAN", "program": "dft", "known_error": "In our tests on 74 crystals, 83 quadrupole couplings of various elements lay typically 10% from the measured ones, and within 25% four times in five, though small ones can be far off."}, "notes": ["The gradients are for atoms at rest. Vzz is the tensor's principal value of largest size. A coupling is the size of eQVzz/h, for the isotope's tabulated quadrupole moment Q (Stone, IAEA, INDC(NDS)-0833, 2021, and for Bi arXiv:2503.19488). A site's number counts its element's sites in the structure's order. The gradients are calculated with harder PAW data than usual, which can change the gradients at elements other than Bi by about a tenth.", "Spin–orbit coupling is left out, which can move the gradients at and beside Bi. In our tests it moved some heavy elements' by next to nothing, and Bi's in Bi₂Se₃ by over half.", "The remaining notes are on the crystal's structure and ground state.", "Without spin–orbit coupling, the gap in r²SCAN of a compound of Pb, Bi or Po can be far wider than the real one, as it is in PbTe and Bi₂Te₃.", "With spin–orbit coupling a gap in r²SCAN is usually too narrow, so it needn't be nearer the real one than the gap without."], "caution": "Some of these results are doubtful; see the notes after them.", "values": {"sites": {"Bi": {"Vzz_1e21_V_per_m2": 9.23, "asymmetry": 0.87, "Vzz_axis": "along b", "isotope": "209Bi", "quadrupole_coupling_size_MHz": 94.1, "highest_NQR_line_MHz": 14.7}, "Cl": {"Vzz_1e21_V_per_m2": -8.9, "asymmetry": 0.18, "isotope": "35Cl", "quadrupole_coupling_size_MHz": 17.6, "highest_NQR_line_MHz": 8.84}, "F1": {"Vzz_1e21_V_per_m2": 14.6, "asymmetry": 0.17}, "F2": {"Vzz_1e21_V_per_m2": -5.76, "asymmetry": 0.04}}}, "structure": {"cell": {"a": 3.867, "b": 7.215, "c": 9.126}, "sites": [["Bi", "4i", 0, 0, 0.2605], ["Cl", "2b", 0, 0.5, 0.5], ["F", "2c", 0.5, 0.5, 0], ["F", "8l", 0, 0.3224, 0.1789]], "relaxed_in": "r²SCAN", "starting_structure": "a calculated one from the Alexandria database"}, "ground_state": {"method": "r²SCAN", "program": "dft", "energy_above_hull_meV_per_atom": 17, "magnetic_order": "none"}, "notes_on_the_results": {"notes": ["By Löwdin's projections, Bi's p orbital along the axis of Vzz holds 0.41 electrons, and the two across it 0.45 each on average. These counts move charge from anions to cations, so they compare only between sites with like neighbours, and to about 0.03 electron. In our tests an imbalance of under 0.2 electron followed the gradient poorly.", "Where the asymmetry is near 1, Vzz's sign and axis say little."]}, "run_times": {"this_property": ["r²SCAN single point with electric field gradients (8 atoms, 288 k-points, 800 eV cutoff): 22 s on 4 vCPUs (Intel Xeon).", "r²SCAN single point (8 atoms, 288 k-points): 15 s on 4 vCPUs (Intel Xeon).", "Together these used 2.5 vCPU-minutes."]}}